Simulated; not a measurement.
{"formula": "LaLuO3", "space_group": "Pnma", "property": "self-trapping of a carrier as a small polaron", "of": {"carrier": "electron"}, "method": {"name": "r²SCAN supercell at one k-point, searched from several distortions in PBEsol, with the carrier's self-interaction avoided by taking its energy from an orbital of the distorted, neutral cell and its forces from a run with a twentieth of it, and corrected for the cell's size", "program": "VASP 6.6.1, with our DFT code for the permittivities, and pydefect 0.10.1 for the correction", "known_error": "In 34 cases in oxides and halides, of which only three were free holes, it agreed with measurement on whether a carrier traps itself."}, "notes": ["The remaining notes are on the crystal's structure and ground state.", "The gap in r²SCAN is typically 20 to 30% too narrow, by our tests."], "values": {"trapping_energy_eV": null}, "structure": {"cell": {"a": 6.009, "b": 8.373, "c": 5.818}, "sites": [["La", "4c", 0.0491, 0.25, 0.4856], ["Lu", "4a", 0, 0, 0], ["O", "4c", 0.4498, 0.25, 0.62], ["O", "8d", 0.1963, 0.5637, 0.6947]], "relaxed_in": "r²SCAN", "starting_structure": "a calculated one from the Materials Project"}, "ground_state": {"method": "r²SCAN", "program": "our DFT code", "energy_above_hull_meV_per_atom": 0, "magnetic_order": "none"}, "notes_on_the_results": {"notes": ["The supercell has 80 atoms, and its images lie 11.6 Å apart. In that cell, at one mean-value k-point, away from Γ, VASP relaxed three starting distortions with PBEsol, and then with r²SCAN the lowest that stayed localised. In r²SCAN, at that k-point, the undistorted cell's lowest empty orbital is 75% on La and 24% on Lu, counting only what lies within spheres about the atoms, which would miss much of it if it is s-like. The electron's level is the energy of the lowest empty orbital of the distorted, neutral cell.", "Self-trapping energy: not settled, since not every starting structure's relaxation finished, and one that didn't might have led to the lowest state.", "In the lowest localised structure that was reached in PBEsol, the electron gains 0.49 eV over a free one at the conduction-band bottom, and its level lies 1.45 eV below that edge. That energy includes anything that the crystal would gain by the same distortion without the electron. These numbers, and the structure below, are only for information and may be wrong.", "88% of its orbital is on one La. The La's 8 bonds to O, of 2.36 to 3.06 Å, lengthen by between 0.01 and 0.16 Å.", "These energies already include pydefect's correction for the cell's small size, mostly for the ions' polarisation beyond it. It lowers the electron's energy by 0.36 eV and deepens its level by 0.72 eV, but those parts depend on the supercell. The correction uses a high-frequency permittivity of 4.2 to 4.5 by axis, and a static permittivity of 27 to 39 by axis."]}, "run_times": {"this_property": ["Our DFT code, r²SCAN single point (20 atoms, 36 k-points): 9 s on 4 vCPUs (Intel Xeon 6975P-C).", "Our DFT code, r²SCAN DFPT Γ-point phonons, permittivity and Born charges with their ground state (20 atoms, 36 k-points, further k-points of its own for the field's response): 2.8 min on 4 vCPUs (Intel Xeon 6975P-C).", "pydefect, finite-size charge corrections, 3 runs: 2 to 6 s each on 4 vCPUs, summing to 11 s."]}}